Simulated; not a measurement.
{"formula": "Ca3CuAl3Ge2", "space_group": "P-62m", "property": "plasma frequency and Fermi velocity", "method": {"name": "r²SCAN", "program": "The DFT code and BoltzTraP2 26.3.1", "known_error": "In our tests on 28 metals, its plasma frequencies missed the measured ones by 13% in the median and were mostly too high, most of all in the magnets Fe and FeSn, at 1.7 and 2.6 times the measured."}, "notes": ["BoltzTraP2 interpolated the bands from 231 irreducible k-points. The sums over the Fermi surface are at 300 K, without spin–orbit coupling. The plasma frequency is Drude's, unscreened. All electrons are taken to have one mean free path λ, which isn't calculated. Correlations that make electrons heavier are left out."], "values": {"plasma_frequency_eV": 2.74, "rms_fermi_velocity_1e5_m_per_s": 5.7, "resistivity_times_mean_free_path_1e-16_ohm_m2": 38.7, "lowest_plasma_frequency_eV": 2.7, "highest_plasma_frequency_eV": 2.76, "resistivity_times_mean_free_path_along_best_axis_1e-16_ohm_m2": 35.9, "resistivity_times_mean_free_path_along_worst_axis_1e-16_ohm_m2": 40.2}, "structure": {"cell": {"a": 6.959, "c": 4.341}, "sites": [["Ca", "3f", 0.4199, 0, 0], ["Cu", "1a", 0, 0, 0], ["Al", "3g", 0.7678, 0, 0.5], ["Ge", "2d", "1/3", "2/3", 0.5]], "relaxed_in": "r²SCAN", "starting_structure": "a calculated one from the Alexandria database"}, "ground_state": {"method": "r²SCAN", "program": "dft", "energy_above_hull_meV_per_atom": 7, "magnetic_order": "none"}, "notes_on_the_results": {"notes": ["The plasma frequency is 2.76 eV in the ab plane and 2.70 along c, with a root mean square of 2.74. On their own k-mesh, these sums have 0.18 states per eV and atom at the Fermi level.", "The resistivity times λ is 40.2 × 10⁻¹⁶ Ω m² in the ab plane and 35.9 along c, with a harmonic mean of 38.7."]}, "run_times": {"this_property": ["r²SCAN single point with band energies, 2 runs (9 atoms, 324 k-points): 19 s (bands at 48 k-points) and 22 s (bands at 112 k-points) on 4 vCPUs (AMD EPYC).", "r²SCAN single point with band energies, 3 runs (9 atoms, 324 k-points): from 11 s (bands at 231 k-points) to 18 s (bands at 320 k-points) on 16 vCPUs (AMD EPYC), summing to 44 s.", "BoltzTraP2, band interpolation and Boltzmann transport, 3 runs (9 atoms, 5 bands): from 5 s (48 irreducible k-points) to 7 s (231 irreducible k-points) on 4 vCPUs (AMD EPYC), summing to 18 s.", "Together these used 16 vCPU-minutes."]}}